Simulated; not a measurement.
{"formula": "Er5Au2Sb", "space_group": "I4/mcm", "property": "Mössbauer parameters", "of": {"nucleus": "197Au"}, "method": {"name": "r²SCAN", "program": "our DFT code", "known_error": "Those of linear gold(I) were 11 to 38% too small, and those of square-planar gold(III) up to 1.9 mm/s off, most of all where the measured one is near zero."}, "notes": ["Spin–orbit coupling is left out, which can move the gradients at and beside Au and Sb. In our tests it moved some heavy elements' by next to nothing, and Bi's in Bi₂Se₃ by over half.", "The line was fitted to shifts from −1.47 to +2.45 mm/s, so one outside that range may be further off.", "The remaining notes are on the crystal's structure and ground state.", "Er is calculated as trivalent, with its 4f electrons held in the core, so their moment and levels are left out. Its PAW file is pslibrary's, regenerated with an added f projector that was set by agreement with VASP.", "The ground state's values with spin–orbit coupling are our DFT code's without it, plus the changes that VASP finds in r²SCAN, since our DFT code can't add it with our PAW files that hold 4f electrons in the core."], "values": {"sites": {"Au": {"isomer_shift_mm_per_s": null, "quadrupole_splitting_mm_per_s": -1.98, "Vzz_1e21_V_per_m2": -17.5, "asymmetry": 0.65, "Vzz_axis": "at right angles to c"}}}, "structure": {"cell": {"a": 7.963, "c": 12.822}, "sites": [["Er", "4c", 0, 0, 0], ["Er", "16l", 0.1553, 0.6553, 0.1419], ["Au", "8h", 0.3624, 0.8624, 0], ["Sb", "4a", 0, 0, 0.25]], "relaxed_in": "r²SCAN", "starting_structure": "a calculated one from the Materials Project"}, "ground_state": {"method": "r²SCAN", "program": "our DFT code", "energy_above_hull_meV_per_atom": null, "magnetic_order_without_4f_moments": "none"}, "notes_on_the_results": {"notes": ["The parameters are for atoms at rest. Velocities are for the γ ray of 77.3 keV. The splitting has the sign of eQVzz, for the ground level's tabulated quadrupole moment Q of +547 mb (Stone, IAEA, INDC(NDS)-0833, 2021).", "At Au the isomer shift comes out as +6.79 mm/s.", "By Löwdin's projections in our DFT code, Au's d orbitals hold 9.48 electrons, and dxy + dx²−y² − (dxz + dyz)/2 − dz² is +0.02, with z along the axis of Vzz. These counts move charge from anions to cations, so they compare only between sites with like neighbours, and to about 0.03 electron. A positive imbalance makes Vzz more positive, but uneven p orbitals, which aren't counted, often outweigh it.", "The isomer shift is against a source in Pt, from the density at the nucleus by a straight line that is fitted to the measured shifts of 12 sites. It misses those by nearly a fifth of their range, so the shift isn't given as a value. Any hyperfine field from the 4f moments of Er is left out.", "The remaining notes are on the crystal's structure and ground state.", "We don't give the energy above the hull, which is in doubt."]}, "run_times": {"this_property": ["Our DFT code, r²SCAN single point with electric field gradients (16 atoms, 8×8×8 k-mesh): 48 s on 4 vCPUs (Intel Xeon).", "Our DFT code, r²SCAN single point with electric field gradients on a coarser k-mesh as a check (16 atoms, 245 k-points): 66 s on 4 vCPUs (Intel Xeon).", "Our DFT code, r²SCAN single point (16 atoms, 245 k-points): 37 s on 4 vCPUs (AMD EPYC).", "Together these used 10 vCPU-minutes."]}}